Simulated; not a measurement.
{"formula": "BiCu2GaSe4", "space_group": "I-42m", "property": "second-order optical susceptibility", "method": {"name": "r²SCAN perturbation theory to third order, for the electrons at low frequency with the ions held, on the structure from r²SCAN+rVV10", "program": "The DFT code, with our own scripts for the figures over directions", "known_error": "In our tests on CdTe, ZnGeP₂, GaAs and ZnO, whose gaps in r²SCAN are under 1.5 eV, the largest entries were 1.2, 1.2, 1.35 and 3.2 times those measured with infrared light (ZnO's by Zu et al., arXiv:2304.14532), and a smaller entry was far rougher."}, "notes": ["The response has local fields but no excitons, and keeps r²SCAN's own gap, which is about 0.5 eV on its k-mesh, though a mesh can miss the band edges.", "d is half of χ⁽²⁾, in Voigt's notation with x, y and z along a, b and c. Symmetry, and Kleinman's at low frequency, gives the entries that aren't listed, and all change sign in the inverted crystal.", "A powder's d is Kurtz and Perry's root mean square over orientations, which ignores phase matching. The largest d is a size, without its sign.", "Copper's filled 3d levels lie too high in r²SCAN, which often makes the gap far too narrow, so the electrons' response may be several times too large.", "If spin–orbit coupling, which this response leaves out, makes the real gap narrower than r²SCAN's is without it, the electrons' response is probably larger, and if it closes or inverts the gap these values don't hold.", "The tests that give the known error had no compound of Bi.", "The remaining notes are on the crystal's structure and ground state.", "The ground state's two gaps alone don't show whether spin–orbit coupling has inverted the bands.", "r²SCAN+rVV10 puts Cu's and Ag's filled d levels too high, so such a compound's gap is typically 0.6 to 1.1 eV too narrow, and can close.", "With spin–orbit coupling a gap in r²SCAN+rVV10 is usually too narrow, unless the bands are inverted, so it needn't be nearer the real one than the gap without."], "values": {"powder_d_pm_per_V": 38.0, "largest_d_with_pump_and_harmonic_polarised_alike_pm_per_V": 51.9, "light_polarised_for_that_d": "at θ = 55° from z and φ = 45° from x", "d_pm_per_V": {"d14": -44.9}, "refractive_indices_for_light_polarised": {"across c": 3.335, "along c": 3.126}, "miller_ratio_pm_per_V": 0.042}, "structure": {"cell": {"a": 5.908, "c": 11.109}, "sites": [["Bi", "2a", 0, 0, 0], ["Cu", "4d", 0, 0.5, 0.25], ["Ga", "2b", 0, 0, 0.5], ["Se", "8i", 0.2191, 0.2191, 0.3574]], "relaxed_in": "r²SCAN+rVV10", "starting_structure": "a calculated one from the Alexandria database"}, "ground_state": {"method": "r²SCAN+rVV10", "program": "dft", "energy_above_hull_meV_per_atom": 89, "magnetic_order": "none"}, "notes_on_the_results": {"notes": ["Miller's ratio is the powder's d over the cube of the mean linear susceptibility. The run bounds its own numerical error at 0.40 pm/V in an entry of d."]}, "run_times": {"this_property": ["r²SCAN DFPT Raman tensors and χ⁽²⁾ with their ground state (8 atoms, 4×4×4 k-mesh, 7×7×7 k-mesh for the density and further k-points of its own for the field's response): 3.6 min on 16 vCPUs (Intel Xeon)."]}}